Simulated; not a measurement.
{"film": "amorphous Na₂Si₂O₅", "guest": "Ge", "method": "Plane-wave PAW DFT in our DFT code, at Γ, in fixed periodic cells with one added atom of the guest. Many starts were proposed by a learned potential, and r²SCAN found every structure here, with a cutoff of 330 eV, coarse grids and a held total spin. Energies are single points at those structures, with a free spin and the program's search for lower electronic states, in r²SCAN, r²SCAN+rVV10 and PBEsol at 570 eV, and in HSE06 and DD-PBE0 at 510 eV. (The cutoffs are smooth, and the program's warnings quote their upper ends, 10% higher.) Another method may prefer another site, spin or path than r²SCAN's. DD-PBE0 is PBE0 with 1/ε∞ of exact exchange, here 0.44. A full shell with a wide gap was tested for a magnetic state only in r²SCAN. There is no spin–orbit coupling, and no thermal or zero-point term. A cell's highest filled and lowest empty Kohn–Sham levels are given where they lie at the guest, shifted for its images, which can put them outside the gap.", "cells": "The film is modelled by 6 periodic cells, with no surface, which were chosen from 8 for a low energy, a wide gap and few dangling bonds. First the learned potential PET-MAD-S 1.6 quenched them from the melt at a median rate of about 70 K/ps, with springs to keep hot anions from pairing. r²SCAN, in an earlier build of our DFT code, then aged each by keeping whichever of over 100 local disturbances lowered it, and r²SCAN+rVV10 relaxed it to zero stress. This record uses 2 of them.", "check_against_measurements": "We found no measured energy of solution or charge level to check these against. Ten ions' bonds in silica, two silicate glasses and As₂Se₃ were a mean of 3.7% from those in X-ray absorption, and mostly too long, which missed our mark of 3%. The measured ions have compensating charges nearby, which these lack, and six are in a glass of another composition.", "known_errors": "Cells scatter by a median 0.14 eV, and in 10 trials another seed's first search moved the stablest energy by a mean of 0.15 eV (each about 6% of a typical one), and at worst by 0.65 eV. In cells four times as large, 9 energies at charge +1 moved by a mean of 0.02 eV (about 1%), 16 at +2 by 0.10 eV (2%), and 10 at higher charges by 0.25 eV (5%), and at worst by 0.53 eV. About a tenth of charged sites have a potential that is centred away from the guest, and can be further off. VASP's r²SCAN, at the same structures, differed from 21 energies of solution by a mean of 0.04 eV (1.5%). A search twice as hard found a site over 0.1 eV lower for 16 of 81 charges, and ended that much higher for 3. Real films have rarer and deeper sites, and other defects, than a few small cells do, and their density may differ.", "film_alone": {"atoms_in_a_cell": {"Na": 24, "O": 60, "Si": 24}, "density_g_per_cm3": 2.49, "r²SCAN_permittivity_at_Γ_as_a_median_of_three_cells": {"static": 5.92, "optical": 2.27}, "gap_at_Γ_eV": {"r²SCAN": 4.28, "r²SCAN+rVV10": 4.16, "PBEsol": 3.69, "HSE06": 5.36, "DD-PBE0": 8.0}}, "definitions": "An energy of solution is that of moving one atom from its own crystal (diamond-type Ge, relaxed in each semilocal method on a dense mesh), or from the vacuum, to the lowest site found in a cell. Any electrons go to or from the middle of that method's gap. A real contact sets another Fermi level, and each eV higher adds the charge × 1 eV, so a negative energy needn't mean that the metal dissolves. A charge is the whole cell's, and needn't be the guest's oxidation state. Its images are corrected by Kumagai and Oba's scheme. Charges from 0 to +3 were tried. A learned potential relaxed over 100 starts in a cell, in its voids and its bonds, and at each charge r²SCAN relaxed the lowest few and some others. In cell 1 r²SCAN also started from low sites found there for Co, Al and Pt. In cell 2 r²SCAN also started from low sites found there for Ga, Zn and Cr. The guest replaces no atom, so a slow reaction with the film could end lower. A charge has values only if r²SCAN leaves no loose electron, hole or spin in the film in at least half of the cells, though the film's own bonds may take up or give a pair of electrons. A level under 0 or over the gap lies in a band. Two of the film's atoms count as bonded up to 0.33 Å over their covalent radii's sum, unless both are Si, Ge, B or P and they share two or more N, O or C neighbours. A bond is listed as broken or made only if their distance also changes by over 0.5 Å, and a metal's contacts with metals, Si or Ge aren't listed.", "stablest_charge_at_mid-gap": {"r²SCAN": "+2", "r²SCAN+rVV10": "+2", "PBEsol": "+2", "HSE06": "+2", "DD-PBE0": "+2"}, "its_mean_energy_of_solution_eV": {"from_its_crystal": {"r²SCAN": 0.32, "r²SCAN+rVV10": 0.11, "PBEsol": 0.26}, "from_the_free_atom": {"r²SCAN": -3.55, "r²SCAN+rVV10": -3.95, "PBEsol": -3.89, "HSE06": -3.97, "DD-PBE0": -4.71}}, "references'_moments_μB": {"the_free_atom": 2.0}, "mean_charge_levels_over_the_valence_edge_eV": {"r²SCAN": {"+3/+2": 0.32, "+2/0": 3.25}, "r²SCAN+rVV10": {"+3/+2": 0.32, "+2/0": 3.22}, "PBEsol": {"+3/+2": 0.09, "+2/0": 3.03}, "HSE06": {"+3/+2": 1.14, "+2/0": 4.16}, "DD-PBE0": {"+3/+2": 2.75, "+2/0": 5.82}}, "methods_agree_on": {"the_stablest_charge": true, "the_sign_from_its_crystal": true, "the_sign_from_the_free_atom": true}, "by_charge": {"0": {"mean_from_its_crystal_eV": {"r²SCAN": 2.53, "r²SCAN+rVV10": 2.38, "PBEsol": 2.62}, "mean_from_the_free_atom_eV": {"r²SCAN": -1.34, "r²SCAN+rVV10": -1.67, "PBEsol": -1.53, "HSE06": -1.01, "DD-PBE0": -1.08}, "r²SCAN_lowest_sites": {"cell 1": {"from_its_crystal_eV": 2.45, "film's_bonds_changed": {"broken": {"Na–O": 3}, "made": {"Na–O": 1}}, "neighbours_Å": "O 1.98, O 2.06, Na 2.74, Na 2.92, Na 2.95, Na 3.11", "guest's_Bader_charge_e": -0.03, "cell's_moment_μB": 0, "highest_filled_level": {"over_the_film's_valence_edge_eV": 3.38, "share_on_the_guest": 0.54}, "atoms_within_3.6_Å_of_the_guest_xyz": "O 0.16 -1.68 -1.03; O 1.78 0.69 -0.76; Na 2.50 -0.41 1.03; Si 1.36 1.56 -2.01; Na -2.83 0.52 0.50; Na -0.81 -1.90 2.10; Si 0.93 -2.90 -0.40; Na -1.74 -1.29 -2.20; Na -0.38 2.97 0.83; O 0.42 2.86 -1.61; O -2.71 -1.87 0.69; O 0.70 0.74 -3.24; O 0.83 -3.20 1.22"}, "cell 2": {"from_its_crystal_eV": 2.61, "film's_bonds_changed": {"broken": {"Na–O": 1}}, "neighbours_Å": "O 1.96, Na 2.88, Na 2.95, Na 3.20", "guest's_Bader_charge_e": -0.02, "cell's_moment_μB": 2.0, "guest's_Hirshfeld_moment_μB": 1.3, "highest_filled_level": {"over_the_film's_valence_edge_eV": 2.5, "share_on_the_guest": 0.62}, "lowest_empty_level": {"over_the_film's_valence_edge_eV": 4.06, "share_on_the_guest": 0.56}, "atoms_within_3.6_Å_of_the_guest_xyz": "O -1.14 0.76 1.40; Na -0.86 -0.68 -2.66; Na 1.04 -0.69 2.67; Na -0.33 2.87 0.76; Si -2.14 -0.32 2.07; Na 2.26 1.35 -1.81; O 3.02 -0.81 0.76; O -2.98 -1.12 0.91; O 1.94 -0.55 -2.89; O 2.49 1.21 2.25"}}}, "+1": {"mean_from_its_crystal_eV": {"r²SCAN": 1.55, "r²SCAN+rVV10": 1.37, "PBEsol": 1.55}, "mean_from_the_free_atom_eV": {"r²SCAN": -2.33, "r²SCAN+rVV10": -2.69, "PBEsol": -2.6, "HSE06": -2.34, "DD-PBE0": -2.73}, "r²SCAN_lowest_sites": {"cell 1": {"from_its_crystal_eV": 1.43, "charge_correction_in_that_eV": 0.25, "film's_bonds_changed": {"broken": {"Na–O": 4}, "made": {"Na–O": 1}}, "neighbours_Å": "O 1.89, O 1.92, Na 2.96, Na 3.12, Na 3.19", "guest's_Bader_charge_e": 0.64, "cell's_moment_μB": 1.0, "guest's_Hirshfeld_moment_μB": 0.62, "highest_filled_level": {"over_the_film's_valence_edge_eV": 1.37, "share_on_the_guest": 0.61}, "lowest_empty_level": {"over_the_film's_valence_edge_eV": 3.14, "share_on_the_guest": 0.56}, "atoms_within_3.6_Å_of_the_guest_xyz": "O 0.24 -1.60 -0.96; O 1.63 0.75 -0.70; Na 2.69 -0.45 0.80; Si 1.40 1.59 -2.03; Na -2.88 0.43 0.50; Na -0.85 -2.10 2.14; Si 0.96 -2.94 -0.47; Na -0.36 3.06 0.82; Na -1.69 -1.54 -2.24; O 0.39 2.84 -1.66; O 0.74 0.71 -3.20; O -2.68 -1.94 0.64; O 0.86 -3.19 1.15"}, "cell 2": {"from_its_crystal_eV": 1.67, "charge_correction_in_that_eV": 0.23, "film's_bonds_changed": {"broken": {"Na–O": 9}, "made": {"Na–O": 8}}, "neighbours_Å": "O 1.89, O 1.95, Na 2.91, Na 3.05", "guest's_Bader_charge_e": 0.68, "cell's_moment_μB": 1.0, "guest's_Hirshfeld_moment_μB": 0.56, "highest_filled_level": {"over_the_film's_valence_edge_eV": 2.18, "share_on_the_guest": 0.52}, "atoms_within_3.6_Å_of_the_guest_xyz": "O 1.40 1.26 -0.09; O 0.74 -1.66 -0.70; O -2.30 -0.85 -1.17; Na -0.40 -2.51 1.42; Na -1.45 0.38 2.66; Na -0.28 2.57 -1.66; O -2.78 1.38 0.40; Si -2.94 0.57 -1.06; Si 0.64 -2.28 -2.20; Si 2.90 1.39 -0.70; O 2.97 -0.65 1.68; O 0.61 -1.03 -3.33"}}}, "+2": {"mean_from_its_crystal_eV": {"r²SCAN": 0.32, "r²SCAN+rVV10": 0.11, "PBEsol": 0.26}, "mean_from_the_free_atom_eV": {"r²SCAN": -3.55, "r²SCAN+rVV10": -3.95, "PBEsol": -3.89, "HSE06": -3.97, "DD-PBE0": -4.71}, "r²SCAN_lowest_sites": {"cell 1": {"from_its_crystal_eV": 0.33, "charge_correction_in_that_eV": 0.94, "film's_bonds_changed": {"broken": {"Na–O": 65, "Si–O": 2}, "made": {"Na–O": 61, "Si–O": 2}}, "neighbours_Å": "O 1.84, O 1.93, O 1.98, Na 3.11", "guest's_Bader_charge_e": 1.36, "cell's_moment_μB": 0, "atoms_within_3.6_Å_of_the_guest_xyz": "O 1.22 -1.37 0.00; O 1.04 1.54 0.54; O -0.55 -0.42 1.86; Na 0.98 -1.31 -2.47; O -1.79 2.47 -0.08; Na -2.60 0.51 -1.62; Si 2.03 1.57 1.80; Na -2.59 1.05 1.51; Si -0.20 0.41 3.19; Na 0.19 3.13 -0.96; Na 0.85 -2.46 2.06; O 1.81 0.97 -2.63; Si 2.47 -2.42 -0.32; O 1.35 0.92 3.15"}, "cell 2": {"from_its_crystal_eV": 0.32, "charge_correction_in_that_eV": 0.95, "film's_bonds_changed": {"broken": {"Na–O": 9}, "made": {"Na–O": 8}}, "neighbours_Å": "O 1.85, O 1.86, O 1.97, Na 3.15, Na 3.17", "guest's_Bader_charge_e": 1.33, "cell's_moment_μB": 0, "highest_filled_level": {"over_the_film's_valence_edge_eV": -0.97, "share_on_the_guest": 0.41}, "atoms_within_3.6_Å_of_the_guest_xyz": "O 0.50 -1.28 -1.24; O 0.52 1.54 -0.91; O 1.67 0.00 1.05; Si 2.10 1.89 -1.21; Si 1.74 -0.95 2.34; Na -2.70 -1.51 0.60; Na -2.04 1.15 2.14; O -2.88 -0.36 -1.39; Si 0.17 -1.77 -2.75; O 2.81 0.49 -1.73; O 1.28 -2.44 1.95; Na 1.48 2.60 1.72"}}}, "+3": {"mean_from_its_crystal_eV": {"r²SCAN": 2.14, "r²SCAN+rVV10": 1.86, "PBEsol": 2.02}, "mean_from_the_free_atom_eV": {"r²SCAN": -1.73, "r²SCAN+rVV10": -2.2, "PBEsol": -2.13, "HSE06": -2.43, "DD-PBE0": -3.46}, "r²SCAN_lowest_sites": {"cell 1": {"from_its_crystal_eV": 1.7, "charge_correction_in_that_eV": 1.81, "film's_bonds_changed": {"broken": {"Na–O": 55, "Si–O": 2}, "made": {"Na–O": 53, "Si–O": 2}}, "neighbours_Å": "O 1.82, O 1.86, O 1.88, O 1.94", "guest's_Bader_charge_e": 1.93, "cell's_moment_μB": 1.0, "guest's_Hirshfeld_moment_μB": 0.43, "highest_filled_level": {"over_the_film's_valence_edge_eV": 0.09, "share_on_the_guest": 0.38}, "lowest_empty_level": {"over_the_film's_valence_edge_eV": 1.63, "share_on_the_guest": 0.36}, "atoms_within_3.6_Å_of_the_guest_xyz": "O 1.17 0.79 1.15; O 1.25 -0.52 -1.27; O -0.09 -1.65 0.89; O -0.69 1.77 -0.39; Na -2.58 -1.58 -0.04; Si -1.26 2.30 -1.78; Na 1.34 -2.88 -0.56; Na 3.21 -0.40 0.24; Si 1.42 1.10 2.71; Na 0.75 3.16 0.71; O -1.58 1.04 -2.76; Si -0.34 -2.40 2.35; Si 1.64 -0.70 -2.89"}, "cell 2": {"from_its_crystal_eV": 2.59, "charge_correction_in_that_eV": 2.04, "film's_bonds_changed": {"broken": {"Na–O": 30, "Si–O": 1}, "made": {"Na–O": 30, "Si–O": 1}}, "neighbours_Å": "O 1.80, O 1.82, O 1.96, O 1.96", "guest's_Bader_charge_e": 1.93, "cell's_moment_μB": 1.0, "guest's_Hirshfeld_moment_μB": 0.46, "highest_filled_level": {"over_the_film's_valence_edge_eV": -0.57, "share_on_the_guest": 0.42}, "lowest_empty_level": {"over_the_film's_valence_edge_eV": 1.11, "share_on_the_guest": 0.41}, "atoms_within_3.6_Å_of_the_guest_xyz": "O 0.50 1.69 0.35; O 0.53 -0.27 -1.72; O 1.54 -0.80 0.90; O -1.89 0.36 -0.40; Si 0.01 -1.63 -2.54; Na -2.22 -2.18 0.09; Si 1.66 2.66 -0.26; Si 1.48 -1.53 2.34; O -0.82 -2.64 -1.66; Na -2.36 0.56 2.18; Na 2.15 -2.64 -0.80; Si -3.21 0.69 -1.24; O 0.48 -0.87 3.43"}}}}, "doubts": ["The cells are too small for a higher charge, which may be stabler.", "Some of these results are doubtful; see the notes after them."], "notes_on_the_results": {"doubts": ["At charge +1 in cell 1, a site that was lower only by the film's own settling was passed over.", "At charge +2 in cell 1, the film ends 0.79 eV lower in r²SCAN once the guest is taken out again, and that gain isn't counted."]}, "run_times": ["the guest's starting places, by geometry alone, 2 runs: 8 to 18 s each on 4 vCPUs (AMD EPYC 9755).", "relaxations with a learned potential, and not DFT, 16 runs (109 atoms): 7 to 54 s each on one shared H100.", "relaxations at each charge, in r²SCAN at the searches' cutoff, in our DFT code, 2 runs (109 atoms): 105 to 115 s each on one H100.", "relaxations at each charge, in r²SCAN at the searches' cutoff, in our DFT code, 10 runs (109 atoms): 253 to 856 s each on 4 vCPUs (AMD EPYC 9755).", "relaxations of the film with the guest taken out, in r²SCAN at the searches' cutoff, in our DFT code, 7 runs (108 atoms): 137 to 693 s each on 4 vCPUs (AMD EPYC 9755).", "single points in r²SCAN, with the search for lower states, in our DFT code, 6 runs (108 atoms): 84 to 202 s each on 8 vCPUs (AMD EPYC 9755).", "single points in r²SCAN, then r²SCAN+rVV10, then PBEsol, with the search for lower states, in our DFT code, 10 runs (108 to 109 atoms): 43 to 360 s each on 8 vCPUs (AMD EPYC, AMD EPYC 9755).", "single points in HSE06, then DD-PBE0, with the search for lower states, in our DFT code, 2 runs (108 atoms): 13 to 14 s each on one H200.", "single points in HSE06, then DD-PBE0, with the search for lower states, in our DFT code, 8 runs (109 atoms): 16 to 42 s each on one H100.", "the free atom in r²SCAN, in our DFT code (1 atoms): 193 s on 8 vCPUs (AMD EPYC).", "the free atom in r²SCAN+rVV10, in our DFT code (1 atoms): 156 s on 8 vCPUs (AMD EPYC).", "the free atom in PBEsol, in our DFT code (1 atoms): 48 s on 8 vCPUs (AMD EPYC).", "the free atom in HSE06, in our DFT code (1 atoms): 116 s on 8 vCPUs (AMD EPYC).", "the free atom in DD-PBE0, in our DFT code (1 atoms): 179 s on 8 vCPUs (AMD EPYC).", "the guest's own crystal, relaxed in r²SCAN, in our DFT code (2 atoms): 9 s on 8 vCPUs (AMD EPYC).", "the guest's own crystal, relaxed in r²SCAN+rVV10, in our DFT code (2 atoms): 16 s on 8 vCPUs (AMD EPYC).", "the guest's own crystal, relaxed in PBEsol, in our DFT code (2 atoms): 8 s on 8 vCPUs (AMD EPYC)."]}